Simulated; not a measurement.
{"formula": "WCr3", "space_group": "P4/mmm", "property": "optical response and colour of a metal", "method": {"name": "r²SCAN", "program": "dft", "known_error": "In our tests on 21 metals, its reflectance near 633 nm missed the measured one by 4 percentage points in the median, but by 19 to 28 in copper, TiN and AuAl₂, and in an earlier test by 38 in VN."}, "notes": ["The spectrum is that of independent particles, without local fields or spin–orbit coupling. The free electrons' damping isn't calculated, but taken as 0.1 eV. The transitions between bands are smeared by 0.1 eV, and their lifetimes, which would smooth peaks and dips, are left out.", "A reflectance is a flat surface's at normal incidence, and the colour is that of its mirror reflection in daylight. They and ε are means over polarisations. The film is free-standing and has that mean ε, and the sunlight is AM1.5G. The sphere is far smaller than the wavelength, and a value for a range is a mean over photon energy.", "These are the figures of the magnetic order that is given, and can change much with that order. The plasma energy and colour can be far off if the moments are false.", "The lowest plasmon is taken as the first energy at which ε₁ rises through zero with an ε₂ under 2, or under 5 if that zero is sharp. The strongest peak of energy loss can lie far higher. Over 8 eV ε₁ often grazes zero, so the plasmon can be many eV wide, and another zero could have counted. Its energy hasn't been tested against measurement.", "The remaining notes are on the crystal's structure and ground state.", "r²SCAN puts the magnetic metals Cr, Fe and Co too low in energy beside many of their compounds, so one that has been made can seem unstable, most of all where that element is among its competing phases.", "r²SCAN can give a metal moments that are too large, or that the real one lacks, and can choose the wrong order."], "structure": {"cell": {"a": 4.226, "c": 2.989}, "sites": [["W", "1a", 0, 0, 0], ["Cr", "1c", 0.5, 0.5, 0], ["Cr", "2e", 0, 0.5, 0.5]], "relaxed_in": "r²SCAN", "starting_structure": "a calculated one from the Alexandria database"}, "values": {"unscreened_plasma_energy_of_free_electrons_eV": 3.89, "least_unscreened_plasma_energy_over_polarisations_eV": 3.79, "polarisation_of_plasmon_and_onset": "none, as they are those of the mean ε", "lowest_plasmon_eV": 17.21, "interband_onset_eV": null, "reflectance_percent": {"450 nm": 58, "550 nm": 58, "633 nm": 59, "650 nm": 59}, "permittivity_at_633_nm": {"ε1": 16, "ε2": 36}, "interband_ε2": {"0.5 eV": 13, "0.75 eV": 14, "1 eV": 18, "1.25 eV": 21, "1.5 eV": 27, "2 eV": 35, "3 eV": 30, "5 eV": 14}, "colour_CIELAB": {"L*": 81, "a*": 0, "b*": 0, "C*": 0}, "sunlight_absorbed_by_an_opaque_piece_percent": 44, "daylight_through_a_10_nm_film_percent": 12, "width_of_hyperbolic_range_eV": 0.0, "absorption_of_a_small_sphere_in_water_um2_per_um3": {"400 to 700 nm": 7.0, "700 to 1350 nm": 2.2}, "mean_interband_ε2_from_800_to_2500_nm": 18}, "ground_state": {"method": "r²SCAN", "program": "dft", "energy_above_hull_meV_per_atom": 136, "magnetic_order": "ferrimagnetic"}, "notes_on_the_results": {"notes": ["The free electrons' plasma energy is 3.89 eV (3.8 across c and 4.1 along c). The mean ε₁ first rises through zero at 0.62 eV, but with an ε₂ of 19 that is too damped to count as a plasmon. The lowest zero that is sharp, or has little loss, is the plasmon at 17.21 eV.", "Up to 8 eV, the mean ε₂ of the transitions between bands has a local peak of 41 at 1.8 eV. It is already over 1 at 0.3 eV, the lowest energy that is looked at, so no onset is given. A clear window, in which it stays under 1 just above the plasmon, is looked for only where the plasmon lies under 5 eV.", "At 633 nm, depending on the polarisation, it reflects 58% across c and 60% along c, a contrast of 2 points.", "The absorption of a small sphere of it in water has no strong, clear peak between 0.5 and 5 eV, but rises to 32 μm² per μm³ by 5 eV. The sphere's plasmon needs ε₁ near −3.5 and a small ε₂.", "From 3.16 eV to 3.43 eV, ε₁ is negative for one polarisation and positive for another. But to count as hyperbolic it has to be larger in size than ε₂ in both, and no such range is 0.05 eV wide. Within that stretch it comes nearest at 3.36 eV, where ε is 1.7 + 30i across c and −1.5 + 27i along c."]}, "run_times": {"this_property": ["r²SCAN single point with independent-particle optics (4 atoms, 3,872 k-points, 1,936-point k-mesh for the optics, 68 bands, k·p interpolation between the k-points, spin-polarised): 2.5 min on 4 vCPUs (Intel Xeon)."]}}